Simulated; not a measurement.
{"material": "TiB₂ on α-Ga₂O₃(0001)", "family": "contacts to zinc oxide and gallium oxide", "design": {"semiconductor": "alpha-Ga2O3", "face": "(0001)", "contact": "TiB2"}, "name": "TiB₂ on α-Ga₂O₃(0001)", "semiconductor": "alpha-Ga2O3", "semiconductor_face": "(0001)", "contact": "TiB2", "contact_structure": "AlB₂ type", "contact_space_group": "P6/mmm", "spin": "none, so any magnetic order is left out", "terminating_element": null, "segregated_element": null, "method": "Periodic cells of alternating semiconductor and contact, each with two interfaces and its own orientation of the contact, which takes the strain. The learned potential PET-MAD chose each cell's endings and arrangement. Our DFT code then relaxed all but the semiconductor's middle in r²SCAN (PAW, 480 eV). A barrier joins r²SCAN's Fermi level to the bulk's HSE06 band edges through the electrostatic potential in that middle, with spin–orbit coupling in the valence edge. It and the interface energy are means of the cell's two interfaces. The interface energy is against the bulk semiconductor and the strained contact, whose strain energy is the learned potential's, at the chemical potentials given, which are in the middle of any range that is left free, and against the pure element for any added atoms. That with no reservoir has each cell at the potentials that favour it least, of those that the two crystals allow. A relaxation has settled once its forces are under 0.12 eV/Å and the next step promises under 0.03 eV, or once they are under 0.35 eV/Å and two steps have gained under 0.03 eV.", "check_against_measurements": {"summary": "This method failed its comparison with measurements on such contacts. Against published electron barriers of 28 contacts on ZnO and β-Ga₂O₃, it was 0.57 eV off (root mean square), and 0.28 eV too low on average. The difference between two contacts was 0.75 eV off, which is worse than the 0.25 eV of predicting none, as it makes barriers vary with the metal far more than measured ones do. Compounds and interface energies are unchecked. That comparison came before the search was made to favour stoichiometric faces, and a rerun of most of its cases was still worse than predicting none. The calculated gaps of ZnO and β-Ga₂O₃ are only 2.50 and 4.19 eV, against a measured 3.35 (as quoted in Allen's thesis, University of Canterbury, 2008) and 4.88 (as quoted by Mock et al., Physical Review B 96, 245205, 2017), so hole barriers are probably too low. So these values are this method's, and aren't known to be a real contact's.", "properties": {}}, "notes": ["every interface is clean and at 0 K; the search lets the outer 3 to 4 Å of each crystal mix, which for a reactive metal can take up most or all of the contact, as that may be only 11 Å thick", "the search is short and can miss the lowest arrangement, and the barriers have no image lowering or band bending", "the k-mesh is shifted to leave out the zone's centre, so states at a band's very edge aren't sampled; a negative barrier means that the Fermi level lies in the band, and its size is rough", "VASP supplied the band edges' small steps from the k-mesh to the true extrema, and the spin–orbit shift", "in choosing the cells, any more or less O than a stoichiometric face has was priced at whichever end of the semiconductor's range of chemical potentials favours it least"], "caution": "Some of these results are doubtful; see the notes after them.", "electron_barrier_eV": -0.42, "hole_barrier_eV": 5.04, "hse06_band_gap_eV": 4.62, "interface_energy_J_per_m2": -1.69, "interface_energy_with_no_reservoir_J_per_m2": 2.11, "values_are": "means over the cells", "cells_without_a_result": 0, "barrier_standard_error_eV": 0.27, "barrier_standard_error_is": "from the 0.27 eV by which such a contact's cells usually scatter", "chemical_potentials_against_the_elements_eV": {"Ga": -2.59, "O": -1.72, "Ti": -1.68, "B": -0.84}, "cells": [{"contact_face": "(0001)", "contact_strains_percent": [-4.9, -4.9], "area_angstrom2": 43.0, "formula": "B48Ga40O66Ti30", "electron_barrier_eV": -0.42, "hole_barrier_eV": 5.04, "interface_energy_J_per_m2": -1.69, "k_mesh": [6, 4, 1], "largest_force_eV_per_angstrom": 0.072, "relaxation_settled": true, "thickest_mixed_layer_angstrom": 0.0, "contact_atoms": 78, "contact_atoms_over_3.6_angstrom_from_the_semiconductors": 42, "structure_from_the_learned_potential": {"lattice_angstrom": [[4.984, 0.0, 0.0], [0.0, 8.633, 0.0], [-2.486, 4.319, 38.672]], "species": ["B", "B", "B", "B", "B", "B", "B", "B", "B", "B", "B", "B", "Ti", "Ti", "Ti", "Ti", "Ti", "Ti", "O", "O", "O", "O", "O", "O", "Ga", "Ga", "Ga", "Ga", "O", "O", "O", "O", "O", "O", "Ga", "Ga", "Ga", "Ga", "O", "O", "O", "O", "O", "O", "Ga", "Ga", "Ga", "Ga", "O", "O", "O", "O", "O", "O", "Ga", "Ga", "Ga", "Ga", "O", "O", "O", "O", "O", "O", "Ga", "Ga", "Ga", "Ga", "O", "O", "O", "O", "O", "O", "Ga", "Ga", "Ga", "Ga", "O", "O", "O", "O", "O", "O", "Ga", "Ga", "Ga", "Ga", "O", "O", "O", "O", "O", "O", "Ga", "Ga", "Ga", "Ga", "O", "O", "O", "O", "O", "O", "Ga", "Ga", "Ga", "Ga", "O", "O", "O", "O", "O", "O", "Ga", "Ga", "Ga", "Ga", "O", "O", "O", "O", "O", "O", "Ti", "Ti", "Ti", "Ti", "Ti", "Ti", "B", "B", "B", "B", "B", "B", "B", "B", "B", "B", "B", "B", "Ti", "Ti", "Ti", "Ti", "Ti", "Ti", "B", "B", "B", "B", "B", "B", "B", "B", "B", "B", "B", "B", "Ti", "Ti", "Ti", "Ti", "Ti", "Ti", "B", "B", "B", "B", "B", "B", "B", "B", "B", "B", "B", "B", "Ti", "Ti", "Ti", "Ti", "Ti", "Ti"], "cartesian_positions_angstrom": [[0.831, 7.193, -14.383], [3.322, 0.002, -14.383], [0.83, 4.318, -14.383], [3.323, 2.877, -14.383], [3.325, 5.757, -14.383], [0.832, 1.44, -14.383], [0.0, 0.0, -14.364], [2.493, 4.317, -14.364], [2.493, 7.195, -14.352], [0.001, 2.878, -14.352], [0.001, 5.756, -14.343], [2.493, 1.439, -14.343], [4.155, 7.223, -12.743], [1.689, 5.74, -12.743], [1.663, 2.906, -12.743], [1.637, 8.618, -12.742], [4.181, 1.423, -12.743], [4.13, 4.302, -12.742], [3.206, 8.609, -11.375], [0.714, 4.293, -11.375], [0.874, 1.552, -11.376], [3.404, 2.785, -11.375], [3.366, 5.869, -11.376], [0.912, 7.101, -11.375], [0.003, 5.754, -10.233], [2.495, 1.438, -10.233], [0.003, 2.877, -9.92], [2.494, 7.194, -9.92], [1.549, 5.77, -9.04], [4.041, 1.454, -9.04], [1.734, 0.092, -9.04], [4.226, 4.409, -9.04], [1.709, 2.769, -9.039], [4.201, 7.086, -9.039], [2.494, 4.317, -8.164], [0.001, 8.633, -8.165], [2.492, 1.439, -7.47], [-0.0, 5.756, -7.47], [3.259, 3.016, -6.782], [0.766, 7.333, -6.782], [0.984, 4.304, -6.781], [3.236, 5.63, -6.781], [3.476, 8.619, -6.782], [0.744, 1.312, -6.781], [0.0, 2.877, -5.894], [2.492, 7.194, -5.894], [4.984, -0.0, -5.294], [2.492, 4.316, -5.294], [1.743, 8.512, -4.53], [4.216, 1.57, -4.53], [1.517, 2.867, -4.53], [4.237, 4.196, -4.53], [1.724, 5.886, -4.53], [4.009, 7.183, -4.531], [2.492, 1.439, -3.657], [0.0, 5.755, -3.657], [0.0, 2.878, -3.064], [2.492, 7.194, -3.064], [0.757, 4.445, -2.24], [3.249, 2.75, -2.24], [0.979, 1.439, -2.24], [3.249, 0.128, -2.24], [0.757, 7.066, -2.24], [3.471, 5.755, -2.24], [2.492, 4.316, -1.417], [0.0, 0.0, -1.417], [2.492, 1.439, -0.823], [0.0, 5.755, -0.823], [4.228, 1.311, 0.0], [1.736, 3.006, 0.0], [4.005, 4.316, 0.0], [1.736, 5.627, 0.0], [4.228, 7.322, 0.0], [1.513, 8.633, 0.0], [0.0, 2.878, 0.823], [2.492, 7.194, 0.823], [2.492, 4.316, 1.417], [4.984, 8.633, 1.417], [3.249, 5.884, 2.24], [0.757, 4.188, 2.24], [3.471, 2.878, 2.24], [0.757, 1.567, 2.24], [3.249, 8.505, 2.24], [0.979, 7.194, 2.24], [0.0, 5.755, 3.064], [2.492, 1.439, 3.064], [0.0, 2.878, 3.657], [2.492, 7.194, 3.657], [1.726, 2.747, 4.53], [4.236, 4.437, 4.531], [1.517, 5.767, 4.531], [4.218, 7.063, 4.53], [1.743, 0.121, 4.53], [4.009, 1.45, 4.531], [2.492, 4.317, 5.295], [4.984, 8.633, 5.295], [0.0, 5.756, 5.893], [2.492, 1.439, 5.893], [3.236, 3.003, 6.78], [0.745, 7.32, 6.78], [3.477, 0.013, 6.781], [0.985, 4.33, 6.781], [3.259, 5.617, 6.783], [0.766, 1.301, 6.782], [4.985, 2.878, 7.472], [2.493, 7.195, 7.472], [2.494, 4.316, 8.164], [4.986, 8.632, 8.164], [4.228, 4.223, 9.038], [4.203, 1.548, 9.038], [1.736, 8.539, 9.038], [1.711, 5.864, 9.038], [4.042, 7.179, 9.04], [1.55, 2.862, 9.04], [0.004, 5.755, 9.917], [2.496, 1.439, 9.917], [2.496, 7.194, 10.233], [0.004, 2.878, 10.233], [0.716, 4.34, 11.374], [3.208, 0.024, 11.374], [3.367, 2.765, 11.374], [0.914, 1.532, 11.374], [0.875, 7.082, 11.374], [3.406, 5.848, 11.374], [1.64, 0.016, 12.741], [1.689, 2.892, 12.741], [4.132, 4.332, 12.741], [4.182, 7.209, 12.741], [4.157, 1.411, 12.741], [1.665, 5.728, 12.741], [0.004, 2.88, 14.346], [2.496, 7.196, 14.346], [2.496, 1.441, 14.354], [0.004, 5.757, 14.354], [0.003, 0.002, 14.365], [2.495, 4.318, 14.365], [0.834, 1.443, 14.383], [3.324, 8.634, 14.383], [0.832, 4.317, 14.383], [3.326, 5.759, 14.383], [3.328, 2.879, 14.384], [0.835, 7.195, 14.384], [4.158, 4.318, 16.018], [1.664, 2.88, 16.019], [4.156, 7.196, 16.019], [1.665, 5.758, 16.018], [4.157, 1.442, 16.018], [1.665, 0.002, 16.018], [0.004, 2.88, 17.683], [3.327, 2.88, 17.683], [2.496, 1.441, 17.683], [0.835, 1.441, 17.683], [0.004, 5.758, 17.683], [3.327, 5.758, 17.683], [2.496, 4.319, 17.684], [0.835, 4.319, 17.683], [0.004, 0.002, 17.684], [3.327, 0.002, 17.683], [2.496, 7.196, 17.683], [0.835, 7.197, 17.683], [4.158, 4.319, 19.337], [1.666, 2.88, 19.337], [4.158, 7.197, 19.337], [1.666, 5.758, 19.337], [4.158, 1.442, 19.337], [1.666, 0.003, 19.337], [0.005, 2.88, 20.99], [3.328, 2.881, 20.99], [2.497, 1.442, 20.99], [0.835, 1.442, 20.99], [0.005, 5.758, 20.99], [3.328, 5.758, 20.99], [2.497, 4.319, 20.99], [0.836, 4.319, 20.99], [0.005, 0.003, 20.99], [3.328, 0.003, 20.99], [2.497, 7.197, 20.99], [0.836, 7.197, 20.99], [4.159, 4.32, 22.657], [1.666, 2.88, 22.657], [4.159, 7.196, 22.657], [1.666, 5.759, 22.657], [4.158, 1.442, 22.657], [1.667, 0.003, 22.657]]}, "structure_relaxed_in_r2scan": {"lattice_angstrom": [[4.984, 0.0, 0.0], [0.0, 8.633, 0.0], [-2.488, 4.32, 38.582]], "species": ["B", "B", "B", "B", "B", "B", "B", "B", "B", "B", "B", "B", "Ti", "Ti", "Ti", "Ti", "Ti", "Ti", "O", "O", "O", "O", "O", "O", "Ga", "Ga", "Ga", "Ga", "O", "O", "O", "O", "O", "O", "Ga", "Ga", "Ga", "Ga", "O", "O", "O", "O", "O", "O", "Ga", "Ga", "Ga", "Ga", "O", "O", "O", "O", "O", "O", "Ga", "Ga", "Ga", "Ga", "O", "O", "O", "O", "O", "O", "Ga", "Ga", "Ga", "Ga", "O", "O", "O", "O", "O", "O", "Ga", "Ga", "Ga", "Ga", "O", "O", "O", "O", "O", "O", "Ga", "Ga", "Ga", "Ga", "O", "O", "O", "O", "O", "O", "Ga", "Ga", "Ga", "Ga", "O", "O", "O", "O", "O", "O", "Ga", "Ga", "Ga", "Ga", "O", "O", "O", "O", "O", "O", "Ga", "Ga", "Ga", "Ga", "O", "O", "O", "O", "O", "O", "Ti", "Ti", "Ti", "Ti", "Ti", "Ti", "B", "B", "B", "B", "B", "B", "B", "B", "B", "B", "B", "B", "Ti", "Ti", "Ti", "Ti", "Ti", "Ti", "B", "B", "B", "B", "B", "B", "B", "B", "B", "B", "B", "B", "Ti", "Ti", "Ti", "Ti", "Ti", "Ti", "B", "B", "B", "B", "B", "B", "B", "B", "B", "B", "B", "B", "Ti", "Ti", "Ti", "Ti", "Ti", "Ti"], "cartesian_positions_angstrom": [[0.829, 7.192, -14.345], [3.32, 0.0, -14.346], [0.828, 4.316, -14.346], [3.321, 2.875, -14.345], [3.323, 5.755, -14.345], [0.83, 1.439, -14.345], [-0.002, -0.001, -14.342], [2.49, 4.316, -14.342], [2.49, 7.194, -14.325], [-0.002, 2.877, -14.325], [-0.002, 5.754, -14.319], [2.49, 1.438, -14.319], [4.152, 7.224, -12.734], [1.687, 5.738, -12.734], [1.66, 2.908, -12.734], [1.63, 8.618, -12.732], [4.18, 1.421, -12.734], [4.123, 4.301, -12.732], [3.192, 8.603, -11.336], [0.7, 4.286, -11.336], [0.872, 1.568, -11.335], [3.418, 2.778, -11.335], [3.365, 5.885, -11.335], [0.926, 7.094, -11.335], [0.002, 5.755, -10.242], [2.494, 1.439, -10.242], [0.002, 2.877, -9.949], [2.494, 7.194, -9.949], [1.541, 5.775, -9.005], [4.033, 1.458, -9.005], [1.742, 0.096, -9.005], [4.234, 4.413, -9.005], [1.707, 2.762, -9.005], [4.199, 7.078, -9.005], [2.494, 4.316, -8.179], [0.002, 8.633, -8.179], [2.494, 1.438, -7.501], [0.001, 5.755, -7.501], [3.25, 3.012, -6.749], [0.758, 7.328, -6.749], [0.985, 4.313, -6.749], [3.244, 5.624, -6.749], [3.477, 8.629, -6.749], [0.752, 1.308, -6.749], [0.001, 2.878, -5.905], [2.493, 7.194, -5.905], [4.985, 0.0, -5.31], [2.493, 4.316, -5.31], [1.738, 8.506, -4.499], [4.225, 1.569, -4.499], [1.514, 2.875, -4.499], [4.231, 4.19, -4.499], [1.733, 5.885, -4.499], [4.006, 7.191, -4.499], [2.492, 1.439, -3.657], [0.0, 5.755, -3.657], [0.0, 2.878, -3.064], [2.492, 7.194, -3.064], [0.757, 4.445, -2.24], [3.249, 2.75, -2.24], [0.979, 1.439, -2.24], [3.249, 0.128, -2.24], [0.757, 7.066, -2.24], [3.471, 5.755, -2.24], [2.492, 4.316, -1.417], [0.0, 0.0, -1.417], [2.492, 1.439, -0.823], [0.0, 5.755, -0.823], [4.228, 1.311, 0.0], [1.736, 3.006, 0.0], [4.005, 4.316, 0.0], [1.736, 5.627, 0.0], [4.228, 7.322, 0.0], [1.513, 8.633, 0.0], [0.0, 2.878, 0.823], [2.492, 7.194, 0.823], [2.492, 4.316, 1.417], [4.984, 8.633, 1.417], [3.249, 5.884, 2.24], [0.757, 4.188, 2.24], [3.471, 2.878, 2.24], [0.757, 1.567, 2.24], [3.249, 8.505, 2.24], [0.979, 7.194, 2.24], [0.0, 5.755, 3.064], [2.492, 1.439, 3.064], [0.0, 2.878, 3.657], [2.492, 7.194, 3.657], [1.733, 2.748, 4.502], [4.231, 4.443, 4.502], [1.514, 5.758, 4.501], [4.225, 7.065, 4.502], [1.739, 0.127, 4.502], [4.007, 1.442, 4.501], [2.493, 4.317, 5.314], [4.986, 8.633, 5.314], [0.002, 5.756, 5.909], [2.494, 1.44, 5.909], [3.246, 3.009, 6.755], [0.754, 7.326, 6.755], [3.478, 0.004, 6.755], [0.986, 4.321, 6.755], [3.252, 5.622, 6.755], [0.76, 1.305, 6.755], [4.987, 2.878, 7.508], [2.495, 7.195, 7.508], [2.496, 4.318, 8.187], [4.988, 8.634, 8.187], [4.236, 4.222, 9.014], [4.202, 1.556, 9.014], [1.744, 8.538, 9.014], [1.71, 5.872, 9.014], [4.035, 7.176, 9.014], [1.543, 2.859, 9.014], [0.004, 5.757, 9.96], [2.496, 1.44, 9.96], [2.497, 7.196, 10.253], [0.004, 2.879, 10.253], [0.702, 4.348, 11.349], [3.194, 0.031, 11.349], [3.368, 2.749, 11.348], [0.929, 1.541, 11.348], [0.876, 7.066, 11.348], [3.422, 5.858, 11.348], [1.634, 0.017, 12.747], [1.691, 2.897, 12.748], [4.127, 4.333, 12.747], [4.183, 7.213, 12.748], [4.155, 1.41, 12.748], [1.663, 5.727, 12.748], [0.002, 2.88, 14.334], [2.494, 7.197, 14.334], [2.494, 1.441, 14.34], [0.002, 5.758, 14.34], [0.002, 0.002, 14.357], [2.494, 4.319, 14.357], [0.833, 1.443, 14.361], [3.324, 8.634, 14.362], [0.832, 4.318, 14.362], [3.325, 5.759, 14.361], [3.326, 2.879, 14.361], [0.834, 7.196, 14.361], [4.158, 4.319, 16.0], [1.662, 2.879, 16.001], [4.154, 7.196, 16.001], [1.664, 5.758, 16.001], [4.156, 1.442, 16.001], [1.666, 0.002, 16.0], [0.002, 2.88, 17.65], [3.326, 2.88, 17.65], [2.494, 1.441, 17.65], [0.833, 1.441, 17.65], [0.002, 5.758, 17.65], [3.325, 5.758, 17.65], [2.494, 4.319, 17.65], [0.833, 4.319, 17.65], [0.002, 0.002, 17.65], [3.325, 0.002, 17.65], [2.494, 7.197, 17.65], [0.834, 7.197, 17.65], [4.156, 4.319, 19.298], [1.664, 2.88, 19.297], [4.156, 7.196, 19.297], [1.664, 5.758, 19.298], [4.156, 1.442, 19.298], [1.664, 0.002, 19.298], [0.002, 2.88, 20.945], [3.326, 2.88, 20.945], [2.494, 1.441, 20.945], [0.834, 1.441, 20.945], [0.002, 5.758, 20.945], [3.326, 5.758, 20.945], [2.494, 4.319, 20.945], [0.834, 4.319, 20.946], [0.002, 0.002, 20.945], [3.326, 0.002, 20.946], [2.494, 7.197, 20.945], [0.834, 7.196, 20.945], [4.158, 4.319, 22.596], [1.664, 2.879, 22.595], [4.156, 7.196, 22.595], [1.662, 5.758, 22.595], [4.154, 1.442, 22.595], [1.666, 0.002, 22.596]]}}], "notes_on_the_results": {"notes": ["in cell 1 the two interfaces together hold much more O than the semiconductor's formula gives, as the search could add and remove atoms; a real contact with less O to draw on could have another barrier", "at electron barriers under 0.27 eV the Fermi level is inside r²SCAN's own conduction band, whose electrons may hold the barrier up", "a negative interface energy may mean that the two crystals gain by reacting, or may come from where a free chemical potential was put in its range. The barrier is that of the arrangements found, and another search could give a different one", "the search could add or remove atoms at the chemical potentials given, as if from a reservoir, and the interface energy includes what that gained; had the two crystals been their only source, with pure elements left over, the same cells would give 2.11 J/m², or less if those elements reacted in turn"]}, "run_times": ["structure search with the learned potential PET-MAD, 3 runs (184 to 260 atoms): 915 to 1,066 s each on 16 vCPUs (AMD EPYC).", "r²SCAN relaxation in our DFT code (184 atoms): 375 s on 16 vCPUs (Intel Xeon).", "r²SCAN single point in our DFT code (184 atoms): 985 s on 16 vCPUs (AMD EPYC)."]}